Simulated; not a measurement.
{"formula": "SrCoSn2", "space_group": "Cmcm", "property": "relaxed structure and formation energy", "method": {"name": "r²SCAN", "program": "dft", "known_error": "On magnetic metals in our tests, it missed measured formation enthalpies by 0.08 eV per atom and volumes by 2% on average. Its competing phases and elements may have used any of our builds. Put on one zero, their energies agreed within 0.13 meV per atom in nine of ten, but about one magnetic run in fifty ended in another state."}, "notes": ["The values with spin–orbit coupling rest on a further run, with no atom moved and the spins started along c. All the others leave it out.", "The hull is built from a list of measured and predicted phases of these elements, in the same method. Most of those were relaxed by a learned potential and then loosely by DFT, which in a few left the potential's cell as it was.", "In our tests the cohesive energies of 22 transition metals missed by 0.4 eV per atom on average, and a compound carries its elements' errors in proportion.", "The states at the Fermi level are averaged over about 0.1 eV.", "r²SCAN puts the magnetic metals Cr, Fe and Co too low in energy beside many of their compounds, so one that has been made can seem unstable, most of all where that element is among its competing phases. In our tests, the formation energies of CoSb, Co₂P, Zr₂Co, HfCo₂, FeGe, FeSi and Cr₃Si lay about 0.1 to 0.2 eV per atom above measured ones, but those of Pt's alloys with Cr or Fe (CrPt₃, FePt, FePt₃ and Fe₃Pt) lay about as far below. r²SCAN puts grey tin, the reference for Sn, about 0.1 eV per atom too far below white tin, the metal (against the real difference in Mehl et al., arXiv:2010.07168). So a metal's formation energy can be about 0.1 eV too high for each Sn atom, as our fit to measured intermetallics also finds, with a wide scatter. That changes its energy above the hull only where elemental Sn is a competing phase.", "A non-collinear magnetic order, of which none was calculated, may be lower.", "r²SCAN can give a metal moments that are too large, or that the real one lacks, and can choose the wrong order."], "structure": {"cell": {"a": 4.231, "b": 11.944, "c": 7.516}, "sites": [["Sr", "4c", 0, 0.057, 0.25], ["Co", "4c", 0, 0.7837, 0.25], ["Sn", "8f", 0, 0.3384, 0.0534]], "relaxed_in": "r²SCAN", "before_relaxation": {"source": "a guess, made by putting other elements into a known structure and scaling its cell", "space_group": "Cmcm", "cell": {"a": 4.4, "b": 10.986, "c": 7.701}, "sites": [["Sr", "4c", 0, 0.068, 0.25], ["Co", "4c", 0, 0.7888, 0.25], ["Sn", "8f", 0, 0.3544, 0.0472]]}}, "values": {"formation_energy_eV_per_atom": -0.297, "energy_above_hull_meV_per_atom": 155, "cohesive_energy_eV_per_atom": 3.56, "band_gap_eV": 0.0, "states_at_fermi_level_per_eV_per_atom": 0.46, "unenhanced_sommerfeld_coefficient_mJ_per_K2_per_mol_of_atoms": 1.09, "density_g_per_cm3": 6.71, "volume_Å3_per_atom": 23.74, "magnetic_order": "antiferromagnetic", "kind_of_order_is_decided_in_this_method": true, "net_moment_μB_per_formula_unit": 0.0, "formation_energy_with_spin_orbit_eV_per_atom": -0.298, "band_gap_with_spin_orbit_eV": 0.0, "states_at_fermi_level_with_spin_orbit_per_eV_per_atom": 0.47, "dimensions_of_bonding": 3, "is_polar": false, "nearest_neighbours_Å": {"Co–Sn": 2.66, "Sr–Co": 3.26}, "neighbours": {"Sr": "3 Co (1 at 3.26 and 2 at 3.44 Å), 10 Sn (4 at 3.35 and 6 at 3.67 Å) and 2 Sr at 4.00 Å", "Co": "6 Sn (4 at 2.66 and 2 at 2.71 Å) and 3 Sr (1 at 3.26 and 2 at 3.44 Å)", "Sn": "3 Co (2 at 2.66 and 1 at 2.71 Å), 3 Sn (1 at 2.95 and 2 at 3.09 Å) and 5 Sr (2 at 3.35 and 3 at 3.67 Å)"}, "lowest_mixture_of_other_formulas": [{"formula": "SrSn2", "space_group": "P6_3mc", "share_of_atoms": 0.75, "formation_energy_eV_per_atom": -0.604, "structure_is_by_analogy": true}, {"formula": "Co", "share_of_atoms": 0.25}], "energy_above_that_mixture_meV_per_atom": 155}, "notes_on_the_results": {"notes": ["DFT reaches this structure both by itself and after a learned potential has taken the relaxation's first steps. No distortion of lower symmetry was looked for, except any that an order of spins or orbitals brings, so the crystal may be unstable against one.", "The formation energy is relative to fcc Sr (ferromagnetic in r²SCAN, unlike the real metal; the moments lower that metal by about 8 meV per Sr atom), ferromagnetic fcc Co (lower in r²SCAN than its usual form) and grey Sn.", "Another structure of this formula, one built by analogy with a form of SrNiSn₂, in space group Cmcm too but with its atoms arranged differently, lies 35 meV per atom below the crystal. That structure has a formation energy of −0.333 eV per atom and 25.1 Å³ per atom, and is listed with 8 atoms in its primitive cell. On its own mesh of k-points, that structure's gap is zero in r²SCAN."]}, "run_times": {"relaxation_and_ground_state": ["The learned potential PET-OMat, first guess at the structure, which DFT may not use (8 atoms): 10 s on 4 vCPUs (AMD EPYC).", "r²SCAN single point, 8 runs (8 atoms): from 9 s (48 k-points, spin-polarised) to 25 s (192 k-points, spin-polarised, light settings) on 4 vCPUs (AMD EPYC), summing to 2.3 min.", "r²SCAN single point, 12 runs (spin-polarised): from 11 s (16 atoms, 96 k-points, light settings) to 30 s (16 atoms, 240 k-points) on 16 vCPUs (AMD EPYC), summing to 3.0 min.", "r²SCAN relaxation, 7 runs (spin-polarised): from 8 s (8 atoms, 80 k-points, 2 steps) to 39 s (16 atoms, 240 k-points, 4 steps) on 16 vCPUs (AMD EPYC), summing to 2.5 min.", "r²SCAN single point with band energies (16 atoms, 240 k-points, bands at 126 k-points, spin-polarised): 57 s on 16 vCPUs (AMD EPYC).", "r²SCAN single point with density of states (16 atoms, 48 k-points, 384-point k-mesh for the density of states, spin-polarised): 31 s on 16 vCPUs (AMD EPYC).", "r²SCAN+SOC single point with density of states (16 atoms, 48 k-points, 384-point k-mesh for the density of states): 1.7 min on 16 vCPUs (AMD EPYC).", "Together these used 2.5 vCPU-hours."]}}